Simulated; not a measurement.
{"formula": "BaGa4Se7", "space_group": "Pc", "property": "relaxed structure and ground state", "method": {"name": "vdW-DF-cx", "program": "VASP 6.6.1", "in_general": "The crystal is relaxed with density functional theory in VASP, a plane-wave PAW code, using vdW-DF-cx, a nonlocal van der Waals functional, with spin. DFT starts from a learned potential's guess (PET-MAD or PET-OMat) where that lies near the starting structure, and from the starting structure too where the guess goes far. A few collinear magnetic orders are tried wherever a moment survives, and the relaxation keeps the starting symmetry unless such an order lowers it. All this is at 0 K, for perfectly ordered crystals, without zero-point energy, spin–orbit coupling or a Hubbard U. VASP gives the energies, forces and stresses, and our own optimiser moves the atoms and the cell, with the stress corrected for the finite cutoff."}, "structure": {"cell": {"a": 7.637, "b": 6.517, "c": 14.659, "beta": 121.17}, "sites": [["Ba", "2a", 0, 0.1548, 0], ["Ga", "2a", 0.074, 0.3394, 0.3221], ["Ga", "2a", 0.3287, 0.1377, 0.8226], ["Ga", "2a", 0.5596, 0.33, 0.3072], ["Ga", "2a", 0.5701, 0.4929, 0.0489], ["Se", "2a", 0.2405, 0.3905, 0.5098], ["Se", "2a", 0.2345, 0.4855, 0.7368], ["Se", "2a", 0.463, 0.006, 0.2192], ["Se", "2a", 0.5698, 0.1333, 0.0112], ["Se", "2a", 0.7518, 0.4646, 0.7468], ["Se", "2a", 0.7909, 0.3449, 0.4964], ["Se", "2a", 0.9921, 0.01, 0.7689]], "relaxed_in": "vdW-DF-cx", "starting_structure": "a measured one from the Crystallography Open Database", "before_relaxation": {"space_group": "Pc", "cell": {"a": 7.625, "b": 6.511, "c": 14.702, "beta": 121.24}, "sites": [["Ba", "2a", 0, 0.1465, 0], ["Ga", "2a", 0.0712, 0.3417, 0.3184], ["Ga", "2a", 0.3265, 0.1368, 0.8212], ["Ga", "2a", 0.5567, 0.3341, 0.3055], ["Ga", "2a", 0.5639, 0.4928, 0.0464], ["Se", "2a", 0.2354, 0.3901, 0.5042], ["Se", "2a", 0.2345, 0.4822, 0.7367], ["Se", "2a", 0.4666, 0.008, 0.2231], ["Se", "2a", 0.558, 0.1367, 0.0075], ["Se", "2a", 0.747, 0.4693, 0.7423], ["Se", "2a", 0.7815, 0.3494, 0.4932], ["Se", "2a", 0.9936, 0.0052, 0.7657]]}}, "values": {"volume_Å3_per_atom": 26.01, "density_g_per_cm3": 5.15, "formation_energy_eV_per_atom": -0.861, "band_gap_eV": 1.54, "least_direct_gap_eV": 1.54, "magnetic_order": "none"}, "measured": ["Measured at 93 K: a = 7.625 Å, b = 6.511 Å, c = 14.702 Å and β = 121.24° (Yao et al., Inorganic Chemistry, 2010; COD 4316718). The relaxed volume is the same. In the measured cell, the relaxed fractional coordinates put every atom within 0.08 Å of its measured place."], "notes_on_the_results": {"notes": ["Relaxed BaGa₄Se₇: space group Pc, 24 atoms in the primitive cell, 26.01 Å³ per atom, 5.15 g/cm³", "Neighbours: Ba has 12 Se at 3.38 to 4.27 Å [BaSe₁₂ anticuboctahedron; 1 more Se at 5.12 Å]. Ga1, Ga2, Ga3 and Ga4 have 4 Se at 2.38 to 2.51 Å [GaSe₄ tetrahedron, angles 97 to 127°]. Se1, Se3 and Se7 have 2 Ga at 2.38 to 2.42 Å (97 to 101° apart) and 2 Ba (1 at 3.45 to 3.49 and 1 at 3.97 to 4.17 Å). Se2 and Se5 have 3 Ga at 2.44 to 2.51 Å and 1 Ba at 3.76 to 3.78 Å. Se4 has 2 Ga at 2.40 and 2.41 Å (99° apart) and 1 Ba at 3.38 Å. Se6 has 2 Ga at 2.40 and 2.43 Å (100° apart) and 2 Ba at 3.62 Å. The shortest Ga–Ga distance is 3.59 Å.", "Formation energy: −0.861 eV per atom, from bcc Ba (space group Im-3m), α-Ga (space group Cmce) and trigonal Se (space group P3_121).", "Magnetism: no moments survive from a start with parallel spins.", "Band gap (vdW-DF-cx): 1.54 eV, direct, at Γ."]}, "run_times": {"this_calculation": ["The learned potential PET-MAD, first guess at the structure, which DFT may not use (24 atoms): 13 s on 4 vCPUs (AMD EPYC).", "VASP, vdW-DF-cx single point, 2 runs (24 atoms): 1.7 min (36 k-points) and 2.1 min (8 k-points, spin-polarised, light settings) on 32 vCPUs (AMD EPYC).", "The learned potential PET-OMat, finite-difference Hessian to precondition DFT's relaxation (24 atoms): 14 s on 4 vCPUs (AMD EPYC).", "VASP, vdW-DF-cx relaxation (24 atoms, 8 k-points, 4 steps): 4.3 min on 32 vCPUs (AMD EPYC).", "VASP, vdW-DF-cx single point with band energies (24 atoms, 18 k-points, bands at 84 k-points): 8.8 min on 32 vCPUs (AMD EPYC).", "Together these used 9.0 vCPU-hours."]}}